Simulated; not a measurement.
{"formula": "C13H22O5", "space_group": "P-1", "property": "refractive index and optical absorption", "method": {"name": "r²SCAN+rVV10 by independent particles, moved to HSE06's gap, without excitons, local fields, phonons or spin–orbit coupling", "program": "dft", "known_error": "In our tests on three crystals of molecules or rare-gas atoms the refractive index was 6 to 9% too high, partly because their relaxed cells are denser than the measured ones."}, "notes": ["The onsets rest on HSE06's gap, which is too narrow in such crystals, and leave out excitons, which lower a real edge and so take back much of that error, or reverse it. In our two tests, that gap lay 0.3 and 0.4 eV above the measured edge of absorption.", "Coordinates of k are in the reciprocal axes of the conventional cell.", "The remaining notes are on the crystal's structure and ground state.", "In a crystal of molecules, the gap in r²SCAN+rVV10 was typically 35 to 45% narrower than by G₀W₀ in our tests."], "caution": "Some of these results are doubtful; see the notes after them.", "structure": {"cell": {"a": 9.103, "b": 9.433, "c": 9.41, "alpha": 95.12, "beta": 116.69, "gamma": 114.44}, "sites": [["C", "2i", 0.0099, 0.1717, 0.0776], ["C", "2i", 0.0177, 0.336, 0.0864], ["C", "2i", 0.1641, 0.9264, 0.4641], ["C", "2i", 0.206, 0.4731, 0.2421], ["C", "2i", 0.2232, 0.2599, 0.3756], ["C", "2i", 0.2353, 0.4261, 0.3998], ["C", "2i", 0.2356, 0.8118, 0.5304], ["C", "2i", 0.3199, 0.1086, 0.5586], ["C", "2i", 0.2885, 0.4805, 0.8226], ["C", "2i", 0.3297, 0.8593, 0.7226], ["C", "2i", 0.3914, 0.7402, 0.7853], ["C", "2i", 0.4182, 0.1507, 0.749], ["C", "2i", 0.4956, 0.0375, 0.8064], ["H", "2i", -0.0025, 0.6406, 0.0297], ["H", "2i", 0.0469, 0.9063, 0.4825], ["H", "2i", 0.0512, 0.9557, 0.2458], ["H", "2i", 0.1021, 0.6704, 0.9076], ["H", "2i", 0.1211, 0.1741, 0.0585], ["H", "2i", 0.1288, 0.9317, 0.0231], ["H", "2i", 0.1242, 0.4158, 0.4231], ["H", "2i", 0.1156, 0.6842, 0.4659], ["H", "2i", 0.2101, 0.5912, 0.256], ["H", "2i", 0.1551, 0.3772, 0.7948], ["H", "2i", 0.2218, 0.8489, 0.7508], ["H", "2i", 0.3242, 0.4892, 0.2271], ["H", "2i", 0.3153, 0.1381, 0.7847], ["H", "2i", 0.332, 0.2621, 0.3515], ["H", "2i", 0.34, 0.8201, 0.4983], ["H", "2i", 0.374, 0.5182, 0.5124], ["H", "2i", 0.3461, 0.4392, 0.7595], ["H", "2i", 0.4247, 0.1353, 0.5214], ["H", "2i", 0.3923, 0.5364, 0.9583], ["H", "2i", 0.4011, 0.9504, 0.2286], ["H", "2i", 0.4277, 0.9279, 0.0561], ["H", "2i", 0.5331, 0.28, 0.8097], ["O", "2i", 0.039, 0.1365, 0.2314], ["O", "2i", 0.0967, 0.8819, 0.2891], ["O", "2i", 0.2436, 0.2159, 0.5173], ["O", "2i", 0.243, 0.6, 0.7593], ["O", "2i", 0.4471, 0.235, 0.1484]], "relaxed_in": "r²SCAN+rVV10", "starting_structure": "a measured one from the Crystallography Open Database"}, "values": {"refractive_index_at_long_wavelengths": 1.59, "electronic_permittivity": 2.52, "refractive_index_at_589_nm": 1.6, "refractive_index_at_589_nm_by_polarisation": {"at 41° from c": 1.58, "at 56° from c": 1.61, "at 48° from a": 1.62}, "birefringence_at_long_wavelengths": 0.041, "birefringence_at_589_nm": 0.043, "abbe_number": 72, "onset_of_direct_absorption_at_1_per_μm_eV": 6.73, "onset_above_band_gap_eV": 0.31, "onset_of_direct_absorption_at_10_per_μm_eV": 7.87, "direct_absorption_at_589_nm_per_μm": 0, "efficiency_of_an_ideal_solar_cell_0.5_μm_thick_by_direct_absorption_percent": 0.0}, "ground_state": {"method": "r²SCAN+rVV10", "program": "dft", "energy_above_hull_meV_per_atom": 144, "magnetic_order": "none"}, "notes_on_the_results": {"notes": ["Every transition is moved up by 1.31 eV, which makes the least direct gap 6.47 eV, as in HSE06. The band gap in HSE06 is 6.42 eV, and without phonons nothing is absorbed between the two.", "The transition across r²SCAN+rVV10's least direct gap, at the zone-boundary point k = (0, 0.5, −0.5), is forbidden or nearly so: its Kane energy 2|p|²/m is under 0.01 eV. The first transition at that point whose mean Kane energy is 1 eV or more lies 2.23 eV higher.", "Some polarisation reaches 1 per μm at 6.48 eV, but from 6.97 to 7.15 eV none does, and only at 7.61 eV do they all. The first polarisation lies at 45° from a and the last at 39° from b, 65° apart. In between, the strongest absorption falls back to 0.00 per μm, at 7.06 eV.", "Up to 13 eV, the mean ε₂, smoothed by 0.1 eV, has a peak of 1.1 at 8.0 eV.", "A weaker band lies below the main absorption, and the onset at 1 per μm may be either's.", "The remaining notes are on the crystal's structure and ground state.", "Its volume ends 10% smaller than in the measured structure from which it began. The calculation leaves out thermal and zero-point expansion."]}, "run_times": {"this_property": ["HSE06 single point with band energies (80 atoms, 12 k-points, bands at 7 k-points): 57 s on 32 vCPUs (Intel Xeon).", "r²SCAN+rVV10 single point with independent-particle optics (80 atoms, 3×3×3 k-mesh, 272 bands, k·p interpolation between the k-points): 69 s on 16 vCPUs (Intel Xeon).", "r²SCAN+rVV10 single point with independent-particle optics (80 atoms, 3×3×3 k-mesh, 1 k-point for the optics, 119 empty bands): 61 s on 16 vCPUs (Intel Xeon).", "Together these used 65 vCPU-minutes."]}}